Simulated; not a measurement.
{"material": "amorphous SiO₂/largely crystalline HfO₂ with an oxide layer of 50% Ba and 50% Y, at 3.6×10¹⁴ cations/cm²", "family": "thinner and thicker dipole layers between amorphous silica and largely crystalline hafnia", "design": {"dopant": "Y", "codopant": "Ba", "share": 50, "cations": 4}, "added_cations_1e14_per_cm2": {"Ba": 1.81, "Y": 1.81}, "method": "Learned potentials made this structure. NEP89 quenched the two films, and PET-MAD relaxed them, and then, with every mass set to 25 u, melted the middle of the stack at 5000 K, held it at 3200 K for 4.5 ps, cooled it to 1400 K in 9 ps and then to 100 K, and relaxed it. r²SCAN at 500 eV (PAW, Γ point, dipole correction) then relaxed it for up to 12 steps, towards 0.12 eV/Å. Atoms tagged 0 stayed where the potentials put them, and those tagged 2 moved as one body. The undoped stacks' and crystalline oxides' values were calculated beforehand in the DFT code, with the same PAW files. A threshold shift is the vacuum step of a blank, which is the same stack with a layer of HfO₂, less this stack's. The blank's layer has as many cations as this one. What HSE06 adds to the blank is taken from a blank with eight. No cell was tested for whether bonds still join the silica to the hafnia.", "check_against_measurements": "At this dose the method failed its check. With La, Al and Y, mean shifts from the blank were 0.165 V off, where predicting no shift gives 0.166, though the three came out in the measured order. From the stack with no layer, which wasn't the check's zero, they were 0.05 V off. The measured values were interpolated or scaled from other doses, and the other elements and quantities are unchecked at this one. No measured shift was compared for Ba. Measured with Y alone, in other stacks: −0.14 V for 0.1 nm of its oxide, and −0.22 V for 0.7 nm (Zheng et al., IEEE Transactions on Electron Devices, 2022).", "limits": "There is no silicon channel, gate metal or fixed charge, and the layer was put at the interface by hand. The potentials have no explicit long-range electrostatics. PET-MAD's energies favour large dipoles more than r²SCAN's do, so it probably exaggerates differences between layers. The slab's free faces can set its gap. The melt's height is fixed by an assumed volume for each oxide, which the added thickness mostly repeats.", "note": "This is one small glass. Its step scatters from glass to glass by 0.6 to 1.2 V, depending on the layer, so only the mean of many is a prediction. A state's shares are as the DFT code divides it among the atoms, and another division would give other shares.", "zero_of_the_shifts": "The blank only adds HfO₂ to HfO₂, which should shift nothing, yet its vacuum step lies 0.21 ± 0.05 V from that of the stack with no layer, for an unknown cause. So the zero of these shifts is unsure by about that much, and those from the blank were mostly more negative than the measured ones.", "threshold_shift_of_all_cells_V": {"mean": -0.535, "standard_error": 0.074, "cells": 128, "mean_from_the_stack_with_no_layer": -0.322}, "r2SCAN": {"vacuum_step_hafnia_less_silica_eV": -0.867, "slab_gap_eV": 4.436, "highest_filled_state_shares": {"O": 0.94, "Si": 0.0, "Hf": 0.05, "Ba": 0.01, "Y": 0.0}, "lowest_empty_state_shares": {"O": 0.39, "Si": 0.0, "Hf": 0.61, "Ba": 0.0, "Y": 0.0}, "threshold_shift_V": -1.015, "largest_force_left_eV_per_angstrom": 0.115, "dopants": {"Ba": {"effective_coordination_number": 5.39, "oxygen_bond_angstrom": 2.792, "share_of_its_oxygens_on_Si": 0.57, "share_of_its_oxygens_on_Hf": 0.64}, "Y": {"effective_coordination_number": 4.63, "oxygen_bond_angstrom": 2.207, "share_of_its_oxygens_on_Si": 0.78, "share_of_its_oxygens_on_Hf": 0.56}}, "Si_O_Si_bridges": 43, "oxygens_on_one_Si": 11, "O_O_bonds": 0}, "structure_from_the_learned_potentials": {"cell_angstrom": [10.5, 10.5, 28.0], "elements": "O O Si O O O O Si O O O Si O O O Si O Si Si O O O O O O O Si O Si Si O O O Si O O Si O Si O Si O O O O Si O O Si O Si O O O O Si O O Si O O Si Si O O Si Si O Si Si O O O Hf O Hf O Hf Hf Hf Hf Hf O O O O O Hf O O O O O O O Hf O Hf O Hf O Hf O O Hf O Hf O Hf O O O Hf O O O O Hf O O O O O Hf O Hf Hf O O O Hf O Hf O O O O Hf O Hf O O O O Ba Y O O O Ba O O Y", "tags": "011101100111100111110100110110010101000001100110000011000111101100001101111222121222221211121211222122211122121111222122121211211211111122222121111111111", "positions_angstrom": [[8.967, 6.445, 8.269], [7.092, 1.827, 14.038], [1.772, 3.717, 11.864], [5.794, 5.301, 11.238], [9.405, 0.626, 8.155], [9.378, 6.702, 12.456], [9.286, 4.89, 10.447], [9.169, 3.607, 6.4], [5.308, 5.463, 5.441], [4.756, 3.03, 15.496], [4.769, 5.702, 14.735], [6.066, 6.884, 10.825], [5.151, 10.462, 11.57], [7.286, 8.563, 8.033], [1.901, 3.538, 7.682], [1.869, 10.394, 10.892], [8.68, 10.478, 10.853], [2.035, 4.353, 9.043], [9.636, 10.432, 9.593], [2.761, 9.515, 9.81], [4.008, 9.13, 7.522], [3.621, 4.751, 9.279], [6.119, 5.39, 7.874], [0.86, 5.498, 8.942], [5.432, 3.644, 13.173], [0.676, 7.162, 18.484], [3.455, 10.267, 8.517], [8.515, 4.323, 13.074], [4.483, 1.145, 10.67], [6.698, 5.622, 6.322], [3.082, 10.198, 5.36], [0.614, 0.419, 10.031], [2.336, 0.606, 7.693], [8.154, 3.123, 14.263], [7.866, 4.524, 5.975], [1.239, 9.698, 12.241], [9.377, 0.523, 6.528], [7.292, 7.122, 5.966], [1.704, 3.716, 6.079], [3.676, 7.601, 5.226], [1.979, 0.696, 6.098], [2.917, 1.122, 11.164], [5.888, 9.708, 13.948], [3.804, 6.419, 7.406], [4.608, 0.813, 9.04], [0.572, 2.247, 14.167], [4.994, 2.679, 10.864], [8.884, 2.026, 6.076], [8.414, 7.812, 8.943], [9.402, 3.874, 7.985], [4.685, 5.792, 8.597], [0.396, 0.261, 5.951], [1.621, 3.41, 10.292], [3.514, 0.586, 14.725], [2.661, 4.949, 5.516], [9.754, 5.168, 8.89], [0.123, 4.007, 5.718], [0.635, 4.798, 12.335], [5.459, 4.285, 14.664], [5.008, 7.012, 9.612], [7.566, 7.339, 10.303], [7.172, 8.71, 6.399], [9.507, 5.158, 12.068], [3.255, 4.42, 12.045], [8.358, 9.813, 6.03], [4.127, 9.036, 5.905], [3.829, 6.07, 5.823], [2.122, 2.226, 5.523], [5.027, 9.223, 12.668], [4.857, 4.045, 11.747], [5.762, 9.239, 5.733], [9.68, 8.741, 9.343], [9.26, 4.464, 17.323], [5.422, 0.942, 14.892], [2.519, 2.289, 17.689], [3.974, 9.556, 21.239], [0.473, 5.675, 22.719], [2.222, 1.72, 22.342], [2.12, 9.779, 14.329], [7.47, 4.312, 21.249], [5.736, 6.115, 18.745], [2.223, 6.972, 22.347], [9.213, 5.722, 20.767], [7.475, 8.12, 22.774], [9.21, 0.472, 20.756], [0.472, 8.118, 22.77], [5.429, 2.397, 18.099], [0.472, 4.309, 21.244], [7.408, 7.063, 18.41], [3.996, 10.274, 18.952], [7.444, 9.817, 19.145], [5.725, 8.442, 20.958], [7.068, 4.267, 15.079], [2.221, 5.721, 20.764], [0.169, 1.724, 18.242], [0.341, 8.523, 16.968], [7.47, 2.867, 22.772], [7.472, 9.558, 21.239], [9.219, 3.196, 20.955], [7.397, 3.483, 17.388], [9.222, 8.442, 20.955], [0.471, 9.557, 21.241], [7.467, 0.425, 22.713], [0.625, 4.583, 19.1], [9.189, 6.101, 18.483], [9.371, 9.924, 16.877], [9.218, 1.722, 22.341], [5.721, 3.196, 20.958], [2.109, 0.45, 18.462], [5.724, 5.724, 20.766], [7.466, 4.578, 19.137], [9.522, 2.226, 13.661], [0.618, 3.452, 17.382], [5.742, 4.858, 17.2], [3.974, 0.422, 22.712], [2.224, 3.193, 20.953], [0.473, 2.865, 22.765], [9.175, 0.381, 18.656], [5.72, 0.473, 20.754], [3.973, 8.117, 22.77], [7.784, 1.774, 18.368], [2.223, 8.442, 20.955], [9.42, 7.097, 16.697], [5.724, 6.971, 22.352], [6.148, 0.204, 16.535], [4.018, 3.577, 17.384], [5.72, 1.718, 22.342], [1.242, 8.142, 15.15], [3.929, 4.571, 19.168], [0.464, 0.425, 22.712], [5.881, 0.496, 18.533], [8.566, 2.589, 15.86], [2.337, 6.042, 18.735], [8.754, 9.134, 13.944], [1.926, 9.906, 16.824], [0.462, 9.752, 19.076], [7.469, 5.675, 22.729], [9.221, 6.973, 22.351], [3.969, 2.865, 22.772], [3.972, 4.309, 21.246], [2.219, 0.47, 20.759], [0.639, 0.685, 14.632], [3.972, 5.675, 22.721], [3.998, 7.095, 18.471], [7.433, 7.201, 15.009], [8.789, 0.432, 14.995], [2.305, 4.895, 17.036], [0.864, 3.337, 15.32], [3.544, 8.815, 13.17], [2.246, 5.89, 14.461], [1.578, 2.507, 12.908], [5.759, 7.871, 12.063], [9.524, 8.827, 12.079]]}, "structure_after_r2SCAN": {"cell_angstrom": [10.5, 10.5, 28.0], "elements": "O O Si O O O O Si O O O Si O O O Si O Si Si O O O O O O O Si O Si Si O O O Si O O Si O Si O Si O O O O Si O O Si O Si O O O O Si O O Si O O Si Si O O Si Si O Si Si O O O Hf O Hf O Hf Hf Hf Hf Hf O O O O O Hf O O O O O O O Hf O Hf O Hf O Hf O O Hf O Hf O Hf O O O Hf O O O O Hf O O O O O Hf O Hf Hf O O O Hf O Hf O O O O Hf O Hf O O O O Ba Y O O O Ba O O Y", "tags": "011101100111100111110100110110010101000001100110000011000111101100001101111222121222221211121211222122211122121111222122121211211211111122222121111111111", "positions_angstrom": [[8.967, 6.445, 8.269], [7.551, 2.037, 13.955], [2.022, 3.876, 11.841], [5.986, 5.314, 11.186], [9.405, 0.626, 8.155], [9.678, 6.916, 12.333], [9.385, 4.946, 10.462], [9.169, 3.607, 6.4], [5.308, 5.463, 5.441], [5.259, 3.252, 15.503], [5.178, 5.855, 14.583], [6.125, 6.912, 10.807], [5.286, 10.517, 11.536], [7.286, 8.563, 8.033], [1.901, 3.538, 7.682], [1.962, 10.45, 10.912], [8.685, 10.459, 10.836], [2.048, 4.369, 9.031], [9.645, 10.41, 9.578], [2.788, 9.528, 9.822], [4.008, 9.13, 7.522], [3.638, 4.74, 9.242], [6.119, 5.39, 7.874], [0.86, 5.498, 8.942], [5.696, 3.658, 13.118], [1.318, 7.593, 18.5], [3.455, 10.267, 8.517], [8.868, 4.528, 13.029], [4.576, 1.175, 10.647], [6.698, 5.622, 6.322], [3.082, 10.198, 5.36], [0.62, 0.354, 10.108], [2.336, 0.606, 7.693], [8.578, 3.352, 14.198], [7.866, 4.524, 5.975], [1.472, 9.839, 12.343], [9.377, 0.523, 6.528], [7.292, 7.122, 5.966], [1.704, 3.716, 6.079], [3.676, 7.601, 5.226], [1.979, 0.696, 6.098], [3.013, 1.173, 11.128], [6.235, 9.858, 13.867], [3.804, 6.419, 7.406], [4.608, 0.813, 9.04], [0.984, 2.513, 14.206], [5.128, 2.698, 10.826], [8.884, 2.026, 6.076], [8.414, 7.812, 8.943], [9.402, 3.874, 7.985], [4.685, 5.792, 8.597], [0.396, 0.261, 5.951], [1.734, 3.445, 10.319], [3.974, 0.921, 14.519], [2.661, 4.949, 5.516], [9.754, 5.168, 8.89], [0.123, 4.007, 5.718], [0.921, 5.008, 12.257], [5.87, 4.441, 14.538], [5.007, 6.999, 9.636], [7.602, 7.337, 10.28], [7.172, 8.71, 6.399], [9.795, 5.358, 12.0], [3.515, 4.558, 11.97], [8.358, 9.813, 6.03], [4.127, 9.036, 5.905], [3.829, 6.07, 5.823], [2.122, 2.226, 5.523], [5.273, 9.319, 12.676], [5.076, 4.065, 11.704], [5.762, 9.239, 5.733], [9.695, 8.747, 9.278], [9.896, 4.828, 17.248], [5.886, 1.168, 14.757], [3.191, 2.725, 17.655], [4.661, 10.088, 21.182], [1.16, 6.207, 22.662], [2.908, 2.252, 22.286], [2.536, 10.098, 14.399], [8.157, 4.844, 21.192], [6.38, 6.568, 18.674], [2.91, 7.504, 22.29], [9.9, 6.255, 20.711], [8.162, 8.652, 22.717], [9.897, 1.004, 20.699], [1.159, 8.65, 22.713], [6.1, 2.872, 18.054], [1.159, 4.841, 21.188], [8.039, 7.498, 18.298], [4.668, 10.747, 18.898], [8.108, 10.297, 19.098], [6.412, 8.974, 20.902], [7.465, 4.492, 14.949], [2.908, 6.254, 20.707], [0.847, 2.164, 18.182], [0.922, 8.92, 17.016], [8.157, 3.399, 22.715], [8.159, 10.09, 21.183], [9.906, 3.728, 20.899], [7.992, 3.888, 17.324], [9.908, 8.974, 20.898], [1.158, 10.089, 21.184], [8.154, 0.957, 22.657], [1.27, 5.05, 19.045], [9.818, 6.469, 18.438], [9.958, 10.316, 16.909], [9.905, 2.254, 22.285], [6.408, 3.728, 20.901], [2.777, 0.882, 18.384], [6.411, 6.256, 20.709], [8.134, 5.054, 19.067], [9.959, 2.472, 13.64], [1.289, 3.891, 17.343], [6.384, 5.324, 17.103], [4.661, 0.954, 22.656], [2.911, 3.725, 20.896], [1.16, 3.398, 22.708], [9.847, 0.861, 18.626], [6.406, 1.005, 20.697], [4.66, 8.649, 22.713], [8.429, 2.221, 18.339], [2.91, 8.975, 20.898], [10.056, 7.471, 16.691], [6.411, 7.503, 22.295], [6.719, 0.603, 16.441], [4.66, 4.032, 17.328], [6.407, 2.25, 22.286], [1.754, 8.438, 15.235], [4.601, 5.058, 19.106], [1.151, 0.957, 22.655], [6.554, 0.96, 18.469], [9.015, 2.913, 15.8], [3.002, 6.502, 18.662], [9.129, 9.367, 14.056], [2.553, 10.311, 16.746], [1.138, 10.219, 19.027], [8.156, 6.208, 22.673], [9.908, 7.505, 22.294], [4.656, 3.397, 22.715], [4.659, 4.841, 21.189], [2.906, 1.002, 20.703], [1.04, 0.972, 14.724], [4.659, 6.207, 22.664], [4.651, 7.558, 18.357], [7.883, 7.414, 15.14], [9.204, 0.696, 15.067], [2.938, 5.318, 16.966], [1.335, 3.646, 15.296], [3.826, 8.923, 13.282], [2.716, 6.287, 14.282], [1.958, 2.706, 12.927], [5.859, 7.916, 12.04], [9.783, 9.048, 12.151]]}, "run_times": ["melt and quench of 2 cells with the learned potential PET-MAD, 64 runs (153 atoms): 1,870 to 5,090 s each on 4 vCPUs (AMD EPYC, Intel Xeon).", "r²SCAN relaxation, 128 runs (153 atoms): 103 to 1,250 s each on 16 vCPUs (AMD EPYC, Intel Xeon).", "HSE06 single point, 4 runs (153 atoms): 381 to 768 s each on 16 vCPUs (AMD EPYC, Intel Xeon)."]}